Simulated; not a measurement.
{"formula": "BiSnBS4", "space_group": "P2_1", "property": "point defect", "of": {"defect": "Er on Sn's site"}, "method": {"name": "r²SCAN+rVV10 supercell at one k-point, searched from several starting structures in PBEsol, corrected for its size, and set against HSE06's band edges, with the 4f electrons of Er held in the core, as many as Er³⁺ has", "program": "VASP 6.6.1, with our DFT code for the band edges and the permittivity, and pydefect 0.10.1 for the correction", "known_error": "This sort of defect wasn't checked systematically, but donors' levels deeper than 0.1 eV were 0.4 eV from measured ones on average, and anion vacancies' 0.6 eV; any level at which the 4f shell of Er gains or loses an electron is missing, and so is any charge that needs one; formation energies were 0.5 eV off for Schottky and Frenkel pairs, nearly all in halides, and a like calculation of neutral oxygen vacancies was 0.8 eV off."}, "notes": ["Charges from +1 to −3 were calculated, in a supercell of 56 atoms whose images lie 11.2 Å apart. There, at one mean-value k-point, away from Γ, VASP relaxed 20 defect structures with PBEsol, and then, with r²SCAN+rVV10, the best at each charge that the defect held. A relaxation stops, often at its first step in the second functional, once it is predicted to gain under 4 meV more in the first or 8 meV in the second, and that gain is counted. One that runs out of steps may have up to 50 meV left. The size correction (after Kumagai and Oba) uses a static permittivity of 11 to 56 by axis.", "Only the nearest neighbours are listed, so longer bonds may be left out.", "The remaining notes are on the crystal's structure and ground state.", "Without spin–orbit coupling, the gap in r²SCAN+rVV10 of a compound of Pb, Bi or Po can be far wider than the real one, as it is in PbTe and Bi₂Te₃.", "With spin–orbit coupling a gap in r²SCAN+rVV10 is usually too narrow, so it needn't be nearer the real one than the gap without."], "caution": "Some of these results are doubtful; see the notes after them.", "structure": {"cell": {"a": 5.979, "b": 6.267, "c": 9.124, "beta": 107.63}, "sites": [["Bi", "2a", 0.1919, 0, 0.355], ["Sn", "2a", 0.2301, 0.0724, 0.9426], ["B", "2a", 0.3468, 0.4963, 0.3032], ["S", "2a", 0.0651, 0.4929, 0.3398], ["S", "2a", 0.0967, 0.4801, 0.9218], ["S", "2a", 0.4931, 0.251, 0.2826], ["S", "2a", 0.5035, 0.7403, 0.2988]], "relaxed_in": "r²SCAN+rVV10", "starting_structure": "a guess, made by putting other elements into another crystal's structure, and relaxing or resizing it with learned potentials"}, "values": {"stable_charges": null, "transition_levels": null, "formation_energy_with_fermi_level_at_valence_band_top_eV": null, "formation_energy_with_fermi_level_in_mid_gap_eV": null}, "ground_state": {"method": "r²SCAN+rVV10", "program": "our DFT code", "energy_above_hull_meV_per_atom": 0, "magnetic_order": "none"}, "notes_on_the_results": {"notes": ["The band edges are HSE06's, by our DFT code, 2.1 eV apart. Aligned by the mean electrostatic potential, HSE06's valence-band top lies 0.22 eV below r²SCAN+rVV10's, and its conduction-band bottom 0.16 eV above r²SCAN+rVV10's, whose gap is 1.67 eV with the supercell's settings. These values leave out spin–orbit coupling, which narrows the ground state's gap by 0.18 eV. Unless it is said below, a deep level stays put while those edges move, so its depth changes by that edge's shift.", "The defect's levels aren't settled, since at a charge of −3 the whole cell rearranged. Started from the same rearrangement, the perfect supercell gains nothing that matters in PBEsol, so the rearrangement is the defect's own, and reaches too far for this cell.", "The study goes on without counting those runs of the defect, so none of the numbers below is settled. As the Fermi level rises through the gap, the defect's charge goes from +1 to 0, then −1, then −2. (+1/0) lies 1.28 eV above the valence-band top and 0.78 eV below the conduction-band bottom: its electron traps itself on a single Bi (one with 4 S neighbours), though it is at the point of spreading. That comes from the closed shell's own orbital, counted from the band edge, which avoids the self-interaction that spreads such a carrier. This level moves with that edge, so HSE06's shift is no part of its depth. (0/−1) isn't settled: it comes out 1.80 eV above the valence-band top and 0.25 eV below the conduction-band bottom, but would move towards the trapped electron's level by as much as that one is too deep. The crossing (+1/−1) doesn't depend on that, and lies 1.54 eV above the valence-band top. (−1/−2) lies 1.85 eV above the valence-band top and 0.21 eV below the conduction-band bottom. A missing state could only deepen the donor level.", "At a charge of +1, it has 6 S at 2.65 to 3.08 Å, where Sn had 4 S at 2.67 to 3.22 Å. At a charge of −1, it has 7 S at 2.68 to 3.15 Å and 1 B at 3.16 Å, where Sn had 4 S at 2.67 to 3.22 Å, and lies 0.3 Å off the site, and 2 S atoms have moved 0.9 Å towards the defect's site. At a charge of −2, with one unpaired electron and 57% of the atoms' spin on one Bi, it has 7 S at 2.70 to 2.95 Å and 1 B at 3.21 Å, where Sn had 4 S at 2.67 to 3.22 Å, and lies 0.4 Å off the site, and 2 S atoms have moved 0.8 to 1.0 Å towards the defect's site. At a charge of 0 the defect has the trapped electron. 57% of its orbital is on one Bi, with 8% on another Bi, 6.1 Å away. The first Bi's 4 bonds to S, of 2.60 to 3.04 Å, change by between −0.04 and +0.90 Å. The Bi moves 0.55 Å relative to those neighbours.", "Formation energy, not settled: 1.21 eV with the Fermi level in mid-gap (0.19 eV at the valence-band top and 1.00 eV at the conduction-band bottom), under the conditions of growth that favour the defect most, with chemical potentials, counted from the elements at 0 K, of −5.20 eV for Er and −0.47 eV for Sn, in equilibrium with solid Bi₂S₃ from the Materials Project, solid BS from our own calculations and solid Er₂S₃ from the Materials Project.", "At a charge of 0 the defect can capture a hole from the valence-band top, which frees 1.28 eV. Its luminescence isn't settled, since its levels aren't, so these numbers are only for information. The atoms then move, by 8.2 amu^½ Å in mass-weighted distance, and give 0.56 eV to phonons, so the emission peaks at 0.72 eV. Of that relaxation, 0.15 eV is the correction for the cell's size, mostly for the ions' polarisation beyond it. The motion and its forces are only those within the cell. By the forces that set off that motion, the phonons' mean energy is 18 meV, and so the Huang–Rhys factor is 30. That makes the band 0.24 eV wide at half its height in the cold, and 0.41 eV at 300 K. The two states' parabolas cross 0.24 eV up, which is the classical barrier to capture without light. Any error in HSE06's gap passes into these energies.", "At a charge of −1 and −3 at least one starting structure didn't settle, or rearranged the whole cell, and is left out. The 4f electrons of Er are held in the core, so any band edge, level or trapping that they would bring is left out. That near the conduction-band bottom, and at so high a charge, (−1/−2) may not lie in the gap at all, given the error of the correction for the cell's size.", "These further numbers aren't settled. Another state at a charge of −3 isn't counted, since the whole cell rearranged. If it is counted, then by r²SCAN+rVV10's own states, at +1, 0, −1, −2 and −3, without the trapped one, (0/−3) lies 0.42 eV below the conduction-band bottom."]}, "run_times": {"this_property": ["Our DFT code, r²SCAN single point, 2 runs (14 atoms): 10 s (30 k-points) and 26 s (120 k-points) on 4 vCPUs (AMD EPYC).", "Our DFT code, r²SCAN single point with band energies (14 atoms, 30 k-points, bands at 100 k-points): 16 s on 16 vCPUs (AMD EPYC).", "Our DFT code, r²SCAN single point with band energies, 2 runs (14 atoms, 30 k-points): 22 s (bands at 35 k-points) and 26 s (bands at 40 k-points) on 4 vCPUs (AMD EPYC).", "Our DFT code, HSE06 single point with band energies (14 atoms, 30 k-points, bands at 5 k-points): 88 s on 16 vCPUs (AMD EPYC).", "Our DFT code, r²SCAN single point with band energies (14 atoms, 60 k-points, bands at 4 k-points): 20 s on 4 vCPUs (AMD EPYC).", "Our DFT code, r²SCAN DFPT Γ-point phonons, permittivity and Born charges with their ground state (14 atoms, 60 k-points, further k-points of its own for the field's response): 61 s on 16 vCPUs (AMD EPYC).", "Our DFT code, r²SCAN DFPT Γ-point phonons with their ground state (14 atoms, 200 k-points): 87 s on 16 vCPUs (AMD EPYC).", "pydefect, finite-size charge corrections, 32 runs: 2 to 4 s each on 4 vCPUs (AMD EPYC), summing to 70 s.", "Its runs, timed or not, include those on the perfect crystal, and any on an element, but not those behind its hull of competing phases."]}}